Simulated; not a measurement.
{"formula": "AgI", "space_group": "F-43m", "property": "spin–orbit splittings at the band edges", "method": {"name": "r²SCAN with spin–orbit coupling", "program": "dft", "known_error": "In our tests on 11 semiconductors with no atom heavier than tellurium, r²SCAN's split-off energies were typically 5% under the measured ones (in Carrier and Wei, arXiv:cond-mat/0403409), while its gaps are usually too narrow, and its spin splittings have had only one test against measurement (Sakano et al., arXiv:1205.3005)."}, "notes": ["The bands, and so the gap, were made self-consistent with spin–orbit coupling, with no atom moved.", "Coordinates of k are in the reciprocal axes of the conventional cell.", "The remaining notes are on the crystal's structure and ground state.", "A real form can lie above another if it is made at high pressure or temperature. DFT can also misrank two forms, as r²SCAN puts rutile above anatase, and hcp Co above bcc.", "r²SCAN+rVV10 puts Cu's and Ag's filled d levels too high, so such a compound's gap is typically 1 to 2 eV too narrow, and can close.", "With spin–orbit coupling a gap in r²SCAN+rVV10 is usually too narrow, so it needn't be nearer the real one than the gap without."], "values": {"r²SCAN_gap_without_the_coupling_eV": 1.82, "r²SCAN_gap_with_the_coupling_eV": 1.6, "valence_top_at": "near k = (0.02, 0.02, 0.02)", "conduction_bottom_at": "Γ", "valence_split_off_energy_eV": 0.62, "valence_spin_splitting_meV": 9, "conduction_spin_splitting_meV": 0, "conduction_spin_splitting_coefficient_α_eV_Å": "under 0.05"}, "measured": ["The measured band gap is 2.91 eV, at an unstated temperature, taken here to be of the form with space group F-43m (quoted by Jana and Śmiga, arXiv:2611.38481, 2026).", "A measured gap includes the effects of vibrations and of spin–orbit coupling, which usually narrow it, and an optical one is lower again by the exciton's binding. Where the gap is indirect, a value that isn't said to be direct or indirect may be the lowest direct gap.", "Measured: band gap 2.8 eV (zincblende).", "Measured: band gap 2.91 eV."], "structure": {"cell": {"a": 6.518}, "sites": [["Ag", "4a", 0, 0, 0], ["I", "4c", 0.25, 0.25, 0.25]], "relaxed_in": "r²SCAN+rVV10", "starting_structure": "a measured one from the Crystallography Open Database"}, "ground_state": {"method": "r²SCAN+rVV10", "program": "dft", "energy_above_hull_meV_per_atom": 22, "magnetic_order": "none"}, "notes_on_the_results": {"notes": ["Without the coupling, the valence edge at Γ is a threefold level. With it, the edge there is fourfold, counting spins, and a twofold level lies 619 meV lower, which is the split-off energy.", "Without the coupling, the conduction edge isn't a threefold level that lies clear of the other bands, so it gets no split-off energy.", "Spins at the valence edge: the band's two branches lie 9.4 meV apart. The edge lies 0.035 Å⁻¹ from Γ, where time reversal makes them meet, and 1.2 meV higher than the band there. At Γ the level is fourfold, or nearly, so no one linear coefficient describes it. In the directions that were tried, a step of 0.004 Å⁻¹ parts the two levels nearest the gap as an α of up to 0.07 eV Å would, which doesn't count.", "Spins at the conduction edge: the band's two branches lie within 1 meV of each other. Near Γ they have no splitting that is linear in k, or one with a coefficient under 0.05 eV Å.", "The remaining notes are on the crystal's structure and ground state.", "The crystal lies 22 meV per atom above another structure of this formula, one from the Materials Project in space group P6_3mc."]}, "run_times": {"this_property": ["r²SCAN single point, 2 runs (2 atoms): 4 s (5×5×5 k-mesh) and 5 s (8×8×8 k-mesh) on 4 vCPUs (AMD EPYC).", "r²SCAN single point with band energies, 2 runs (2 atoms, 5×5×5 k-mesh): 4 s (bands at 47 k-points) and 4 s (bands at 2 k-points) on 4 vCPUs (AMD EPYC).", "r²SCAN+SOC single point with band energies (2 atoms, 5×5×5 k-mesh, with a search for the band edges over many further k-points): 9 s on 4 vCPUs (AMD EPYC).", "Together these used 1.7 vCPU-minutes."]}}